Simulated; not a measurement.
{"formula": "Ca4Ta2O9", "space_group": "P2_1/c", "property": "spin–orbit splittings at the band edges", "method": {"name": "r²SCAN with spin–orbit coupling", "program": "dft", "known_error": "In our tests on 11 semiconductors with no atom heavier than tellurium, r²SCAN's split-off energies were typically 5% under the measured ones (in Carrier and Wei, arXiv:cond-mat/0403409), while its gaps are usually too narrow, and its spin splittings have had only one test against measurement (Sakano et al., arXiv:1205.3005)."}, "notes": ["The bands, and so the gap, were made self-consistent with spin–orbit coupling, with no atom moved.", "The crystal has an inversion, which with time reversal keeps every level twofold, so no band's spins are split.", "The remaining notes are on the crystal's structure and ground state.", "In a wide-gap oxide of Ti, V, Nb, Ta, Mo or W, the gap in r²SCAN is typically 0 to 15% below the measured edge of absorption, by our tests."], "structure": {"cell": {"a": 9.807, "b": 5.519, "c": 17.045, "beta": 124.04}, "sites": [["Ca", "2a", 0, 0, 0], ["Ca", "2d", 0.5, 0, 0.5], ["Ca", "4e", 0.0463, 0.0195, 0.3951], ["Ca", "4e", 0.2854, 0.5032, 0.7709], ["Ca", "4e", 0.3773, 0.0183, 0.0715], ["Ta", "4e", 0.174, 0.5079, 0.3358], ["Ta", "4e", 0.3322, 0.5105, 0.1642], ["O", "4e", 0.0458, 0.6989, 0.7498], ["O", "4e", 0.1226, 0.6153, 0.4238], ["O", "4e", 0.1719, 0.1701, 0.5533], ["O", "4e", 0.198, 0.7037, 0.6293], ["O", "4e", 0.2236, 0.0923, 0.735], ["O", "4e", 0.2637, 0.2102, 0.4037], ["O", "4e", 0.378, 0.6783, 0.3987], ["O", "4e", 0.4434, 0.6182, 0.1069], ["O", "4e", 0.48, 0.2088, 0.2175]], "relaxed_in": "r²SCAN", "starting_structure": "a calculated one from the Materials Project"}, "values": {"r²SCAN_gap_without_the_coupling_eV": 4.52, "r²SCAN_gap_with_the_coupling_eV": 4.47, "valence_top_at": "Γ", "conduction_bottom_at": "Γ", "valence_spin_splitting_meV": 0, "valence_spin_splitting_coefficient_α_eV_Å": 0, "conduction_spin_splitting_meV": 0, "conduction_spin_splitting_coefficient_α_eV_Å": 0}, "ground_state": {"method": "r²SCAN", "program": "dft", "energy_above_hull_meV_per_atom": 0, "magnetic_order": "none"}, "notes_on_the_results": {"notes": ["Without the coupling, neither edge is a threefold level that lies clear of the other bands, so no split-off energy is given."]}, "run_times": {"this_property": ["r²SCAN+SOC single point with band energies (60 atoms, 16 k-points, with a search for the band edges): 5.9 h on 16 vCPUs (AMD EPYC)."]}}